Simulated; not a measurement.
{"formula": "Sc2GeSb", "space_group": "Cmcm", "property": "orbital make-up of the electronic states", "method": {"name": "r²SCAN, with Löwdin's projections of the states", "program": "our DFT code", "known_error": "In our tests on 61 crystals, our DFT code and VASP agreed within 0.05 eV on a centre and 1 point on a share nine times in ten, but another choice of orbitals often changes a share by 10 to 60% of itself, and typically moves a centre by 0.1 eV, or by 0.3 for an early metal's d and 0.7 for a metal's p."}, "notes": ["Our DFT code projects the states on free atoms' orbitals, made orthogonal by Löwdin's method, and our own script averages over energy, so counts and shares are approximate.", "A shell's centre is the mean energy of the middle 80% of its filled states, over all its element's atoms, and its marks are the means around their 10% and 90% points. Its count includes its share of the bonds, so a formally empty shell has one too.", "Energies are from the Fermi level, and states are counted down to −17 eV. A shell may have gaps between its marks, so its centre is a mean and needn't be a level. Weight in a distant band can pull a mark far out, and the centre too.", "Densities of states are of both spins, and are converged to about 5%, except beside narrow peaks and in dips. Those at the Fermi level are averaged over about 0.1 eV, so beside a steep edge they take in its tail.", "The rest of the states lies in shells that aren't named, such as most elements' outer s, or in no orbital, as between the atoms. Most metals' empty p shells aren't projected on, so their neighbours' counts and shares take in part of that weight.", "The d shell of Sc is wide enough to take in part of the neighbours' states, so its weight in the filled states and at the Fermi level can be too high.", "These states are calculated without spin–orbit coupling, which would split Sb 5p."], "values": {"filled_shells": {"Sc 3d": {"electrons_per_atom": 1.9, "centre_eV": -2.0, "lower_mark_eV": null, "upper_mark_eV": -0.3}, "Ge 4s": {"electrons_per_atom": 1.5, "centre_eV": -8.78, "lower_mark_eV": -10.8, "upper_mark_eV": -5.5}, "Ge 4p": {"electrons_per_atom": 3.1, "centre_eV": -2.88, "lower_mark_eV": null, "upper_mark_eV": -1.1}, "Sb 5s": {"electrons_per_atom": 1.6, "centre_eV": -9.49, "lower_mark_eV": -10.3, "upper_mark_eV": -7.8}, "Sb 5p": {"electrons_per_atom": 3.9, "centre_eV": -2.63, "lower_mark_eV": -4.2, "upper_mark_eV": -1.3}}, "states_at_the_fermi_level_per_eV_per_atom": 0.33, "mean_states_per_eV_per_atom_in_ranges_from_the_fermi_level": {"−1.5 to 0 eV": 0.39, "−0.3 to 0 eV": 0.37, "0 to 0.3 eV": 0.32, "0 to 1.5 eV": 0.55}, "shares_at_the_fermi_level_percent": {"Sc 3d": 71, "Ge 4p": 19, "Sb 5p": 6, "the rest": 4}, "states_at_the_fermi_level_per_eV_per_atom_of_its_element": {"Sc 3d": 0.47, "Ge 4s": 0.004, "Ge 4p": 0.25, "Sb 5s": 0.001, "Sb 5p": 0.078}}, "structure": {"cell": {"a": 4.139, "b": 21.841, "c": 3.938}, "sites": [["Sc", "4c", 0, 0.0589, 0.25], ["Sc", "4c", 0, 0.3242, 0.25], ["Ge", "4c", 0, 0.4568, 0.25], ["Sb", "4c", 0, 0.1885, 0.25]], "relaxed_in": "r²SCAN", "starting_structure": "a calculated one from the Alexandria database"}, "ground_state": {"method": "r²SCAN", "program": "our DFT code", "energy_above_hull_meV_per_atom": 63, "magnetic_order": "none"}, "notes_on_the_results": {"notes": ["Part of Sc 3d lies far down, among the s bands, which pull its lower mark down to −6.2 eV, so that isn't given as a value.", "Part of Ge 4p lies far down, among the s bands, which pull its lower mark down to −6.1 eV, so that isn't given as a value.", "Within 1.5 eV of the Fermi level the density of states, per eV and atom and averaged over about 0.1 eV, is highest (0.86) at the upper end of that range. Within 1.5 eV of the Fermi level it is lowest (0.19) at −0.75 eV."]}, "run_times": {"this_property": ["Our DFT code, r²SCAN single point with density of states (8 atoms, 9×9×9 k-mesh, 4,352-point k-mesh for the density of states): 45 s on 16 vCPUs (AMD EPYC)."]}}